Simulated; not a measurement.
{"formula": "Sr2Au2Bi", "space_group": "Immm", "property": "relaxed structure and formation energy", "method": {"name": "r²SCAN+rVV10", "program": "our DFT code"}, "notes": ["A learned potential took the relaxation's first steps, and DFT finished it. No distortion of lower symmetry was looked for, except any that an order of spins or orbitals brings, so the crystal may be unstable against one.", "The values with spin–orbit coupling rest on a further run, with no atom moved. All the others leave it out. In our tests on six compounds, our DFT code and VASP differed by 0.01 eV per atom on average in the coupling's effect on the formation energy.", "The hull is built from a list of measured and predicted phases of these elements, in the same method. Most of those were relaxed by a learned potential and then loosely by DFT, which in a few left the potential's cell as it was.", "In our tests the cohesive energies of 22 transition metals missed by 0.4 eV per atom on average, and a compound carries its elements' errors in proportion.", "Without spin–orbit coupling, which lowers free atoms of Tl, Pb, Bi and Po, the cohesive energy is too high.", "The states at the Fermi level are averaged over about 0.1 eV.", "The formation energy is relative to fcc Sr (ferromagnetic in r²SCAN+rVV10, unlike the real metal; the moments lower that metal by about 8 meV per Sr atom), fcc Au and rhombohedral Bi."], "values": {"formation_energy_eV_per_atom": -0.81, "energy_above_hull_meV_per_atom": 69, "cohesive_energy_eV_per_atom": 3.62, "band_gap_eV": 0.0, "states_at_fermi_level_per_eV_per_atom": 0.38, "unenhanced_sommerfeld_coefficient_mJ_per_K2_per_mol_of_atoms": 0.89, "density_g_per_cm3": 9.22, "volume_Å3_per_atom": 28.03, "magnetic_order": "none", "formation_energy_with_spin_orbit_eV_per_atom": -0.796, "band_gap_with_spin_orbit_eV": 0.0, "states_at_fermi_level_with_spin_orbit_per_eV_per_atom": 0.39, "dimensions_of_bonding": 3, "is_polar": false, "nearest_neighbours_Å": {"Au–Au": 2.74, "Au–Bi": 3.11, "Sr–Au": 3.23}, "neighbours": {"Sr": "6 Au (2 at 3.23 and 4 at 3.30 Å), 4 Bi (2 at 3.47 and 2 at 3.85 Å) and 1 Sr at 3.66 Å", "Au": "1 Au at 2.74 Å, 2 Bi at 3.11 Å and 6 Sr (2 at 3.23 and 4 at 3.30 Å)", "Bi": "4 Au at 3.11 Å and 8 Sr (4 at 3.47 and 4 at 3.85 Å)"}, "lowest_mixture_of_other_formulas": [{"formula": "SrAu2", "space_group": "Imma", "share_of_atoms": 0.4, "formation_energy_eV_per_atom": -0.754, "structure_is_from": "the Materials Project"}, {"formula": "Sr5AuBi3", "space_group": "P6_3/mcm", "share_of_atoms": 0.3, "formation_energy_eV_per_atom": -1.093, "structure_is_from": "our own calculations"}, {"formula": "SrAuBi", "space_group": "P6_3/mmc", "share_of_atoms": 0.3, "formation_energy_eV_per_atom": -0.83}], "energy_above_that_mixture_meV_per_atom": 69}, "structure": {"cell": {"a": 4.745, "b": 6.776, "c": 8.718}, "sites": [["Sr", "4i", 0, 0, 0.2899], ["Au", "4g", 0, 0.2976, 0], ["Bi", "2b", 0, 0.5, 0.5]], "relaxed_in": "r²SCAN+rVV10", "before_relaxation": {"source": "a calculated one from the Alexandria database", "space_group": "Immm", "cell": {"a": 4.775, "b": 6.994, "c": 8.811}, "sites": [["Sr", "4i", 0, 0, 0.2884], ["Au", "4g", 0, 0.2994, 0], ["Bi", "2b", 0, 0.5, 0.5]]}}, "repeats": [{"of": "relaxation and ground state", "report": ["VASP relaxed Sr₂Au₂Bi again in r²SCAN+rVV10, from our DFT code's structure but with its own starting spins, with VASP's own PAW files and energies of the elements. Our DFT code's values are in brackets.", "It has space group Immm, with a = 4.772 Å (4.745 Å), b = 6.790 Å (6.776 Å), c = 8.666 Å (8.718 Å), and no atom shifted by more than 0.002 Å within the cell.", "Formation energy: −0.818 eV per atom (−0.810).", "Volume: 28.08 Å³ per atom (28.03).", "Gap: 0.00 eV (0.00)."], "run_times": {"this_calculation": ["The learned potential PET-OMat, finite-difference Hessian to precondition DFT's relaxation, 2 runs (5 atoms): 13 s each on 4 vCPUs (Intel Xeon)."]}}], "notes_on_the_results": {"notes": ["Another structure of this formula, one from OQMD in space group Cmmm, lies 57 meV per atom below the crystal. That structure has a formation energy of −0.867 eV per atom and 28.0 Å³ per atom, and is listed with 5 atoms in its primitive cell. On its own mesh of k-points, that structure's gap is zero in r²SCAN+rVV10.", "No lower state came from starting with parallel spins."], "on_the_method": {"known_error": "On compounds with a large volume per atom in our tests, it missed measured formation enthalpies by 0.06 eV per atom and volumes by 1.7% on average. Its competing phases and elements may have used any of our builds. Put on one zero, their energies agreed within 0.13 meV per atom in nine of ten, but about one magnetic run in fifty ended in another state."}}, "run_times": {"relaxation_and_ground_state": ["The learned potential PET-MAD, first guess at the structure, which DFT may not use (5 atoms): 14 s on 4 vCPUs (Intel Xeon).", "Our DFT code, r²SCAN+rVV10 single point, 5 runs (5 atoms): from 9 s (256 k-points, light settings) to 24 s (648 k-points) on 4 vCPUs, summing to 81 s.", "Our DFT code, r²SCAN+rVV10 relaxation (5 atoms, 288 k-points, 5 steps): 6 s on 16 vCPUs (AMD EPYC).", "Our DFT code, r²SCAN+rVV10 single point with band energies (5 atoms, 360 k-points, bands at 244 k-points): 9 s on 16 vCPUs (AMD EPYC).", "Our DFT code, r²SCAN+rVV10 single point with density of states (5 atoms, 180 k-points, 1,440-point k-mesh for the density of states): 11 s on 16 vCPUs (AMD EPYC).", "Our DFT code, r²SCAN+rVV10+SOC single point with density of states (5 atoms, 180 k-points, 1,440-point k-mesh for the density of states): 23 s on 16 vCPUs (AMD EPYC).", "Together these used 19 vCPU-minutes."]}}